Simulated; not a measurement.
{"formula": "Ru2FeGa", "space_group": "Fm-3m", "property": "relaxed structure and formation energy", "method": {"name": "r²SCAN", "program": "dft", "known_error": "On magnetic metals in our tests, it missed measured formation enthalpies by 0.08 eV per atom and volumes by 2% on average. Its competing phases and elements may have used one too. Put on one zero, their energies agreed within 0.13 meV per atom in nine of ten, but about one magnetic run in fifty ended in another state."}, "notes": ["A learned potential took the relaxation's first steps, and DFT finished it. No distortion of lower symmetry was looked for, except any that an order of spins or orbitals brings, so the crystal may be unstable against one.", "The hull is built from a list of measured and predicted phases of these elements, in the same method. Most of those were relaxed by a learned potential and then loosely by DFT, which in a few left the potential's cell as it was.", "In our tests the cohesive energies of 22 transition metals missed by 0.4 eV per atom on average, and a compound carries its elements' errors in proportion.", "The states at the Fermi level are averaged over about 0.1 eV.", "The formation energy is relative to hcp Ru, ferromagnetic bcc Fe and α-Ga.", "Our list of phases has no other structure of this formula, so none was compared.", "The relaxed crystal is itself among the listed phases, one from the Materials Project.", "r²SCAN puts the magnetic metals Cr, Fe and Co too low in energy beside many of their compounds, so one that has been made can seem unstable, most of all where that element is among its competing phases. In our tests, the formation energies of CoSb, Co₂P, Zr₂Co, HfCo₂, FeGe, FeSi and Cr₃Si lay about 0.1 to 0.2 eV per atom above measured ones, but those of Pt's alloys with Cr or Fe (CrPt₃, FePt, FePt₃ and Fe₃Pt) lay about as far below.", "r²SCAN can give a metal moments that are too large, or that the real one lacks, and can choose the wrong order."], "caution": "Some of these results are doubtful; see the notes after them.", "values": {"formation_energy_eV_per_atom": -0.226, "energy_above_hull_meV_per_atom": 0, "cohesive_energy_eV_per_atom": 5.25, "band_gap_eV": 0.0, "states_at_fermi_level_per_eV_per_atom": 0.65, "unenhanced_sommerfeld_coefficient_mJ_per_K2_per_mol_of_atoms": 1.52, "density_g_per_cm3": 10.32, "volume_Å3_per_atom": 13.18, "magnetic_order": "antiferromagnetic", "kind_of_order_is_decided_in_this_method": true, "net_moment_μB_per_formula_unit": 0.0, "dimensions_of_bonding": 3, "is_polar": false, "nearest_neighbours_Å": {"Ru–Fe": 2.58, "Ru–Ga": 2.58}, "neighbours": {"Ru": "4 Ga at 2.58 Å, 4 Fe at 2.58 Å and 6 Ru at 2.98 Å", "Fe": "8 Ru at 2.58 Å and 6 Ga at 2.98 Å", "Ga": "8 Ru at 2.58 Å and 6 Fe at 2.98 Å"}, "lowest_mixture_of_other_formulas": [{"formula": "FeRu4Ga3", "space_group": "I4/mmm", "share_of_atoms": 0.667, "formation_energy_eV_per_atom": -0.28, "structure_is_by_analogy": true}, {"formula": "Fe", "share_of_atoms": 0.167}, {"formula": "Ru", "share_of_atoms": 0.167}], "energy_above_that_mixture_meV_per_atom": -39}, "structure": {"cell": {"a": 5.952}, "sites": [["Ru", "8c", 0.25, 0.25, 0.25], ["Fe", "4a", 0, 0, 0], ["Ga", "4b", 0.5, 0.5, 0.5]], "relaxed_in": "r²SCAN", "before_relaxation": {"source": "a calculated one from the Materials Project", "space_group": "Fm-3m", "cell": {"a": 5.954}, "sites": [["Ru", "8c", 0.25, 0.25, 0.25], ["Fe", "4a", 0, 0, 0], ["Ga", "4b", 0.5, 0.5, 0.5]]}}, "notes_on_the_results": {"notes": ["In its magnetic order, a distortion strains the crystal by up to 0.2%, which is averaged out in the structure that is given."]}, "run_times": {"relaxation_and_ground_state": ["The learned potential PET-OMat, first guess at the structure, which DFT may not use (4 atoms): 10 s on 4 vCPUs (AMD EPYC).", "r²SCAN single point, 7 runs: from 7 s (4 atoms, 6×6×6 k-mesh, spin-polarised) to 17 s (8 atoms, 864 k-points, spin-polarised) on 4 vCPUs (AMD EPYC), summing to 74 s.", "r²SCAN single point (16 atoms, 256 k-points, spin-polarised, light settings): 9 s on 16 vCPUs (AMD EPYC).", "r²SCAN relaxation (4 atoms, 9×9×9 k-mesh, spin-polarised, 4 steps): 9 s on 4 vCPUs (AMD EPYC).", "r²SCAN relaxation, 2 runs (spin-polarised, 4 steps): 8 s (8 atoms, 392 k-points) and 13 s (4 atoms, 16×16×16 k-mesh) on 16 vCPUs.", "r²SCAN single point with band energies (8 atoms, 864 k-points, bands at 213 k-points, spin-polarised): 14 s on 16 vCPUs (AMD EPYC).", "Together these used 18 vCPU-minutes."]}}